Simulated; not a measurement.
{"material": "amorphous Al₀.₆Mg₀.₄O₀.₉₅N₀.₂₄ on GaN", "family": "amorphous insulators on GaN and silicon carbide", "design": {"channel": "GaN", "host": "Al", "guest": "Mg", "share": 0.4, "nitrogen": 0.2}, "what": "one cell of amorphous Al₀.₆Mg₀.₄O₀.₉₅N₀.₂₄", "formula": "Al36Mg24N14O57", "method": "Quenched from the melt with the learned potential PET-MAD, which also gave the vibrations, and relaxed with its cell in r²SCAN (our DFT code). The gap with vibrations is from one snapshot, so its difference from the gap at rest is noisy. A gap is at Γ. It passes over one filled level for every 20 anions, and up to as many empty ones that are spread over fewer than ten atoms. The optical permittivity is from r²SCAN in VASP.", "check_against_measurements": {"summary": "Barriers for holes were compared with 18 photoemission values from three groups, mostly of simple oxides on GaN. A change of insulator within one group's values was 0.63 eV off, against 1.03 eV for predicting no change, but among the metal oxides alone it was hardly better than predicting no change. Barriers for electrons failed the same check (1.6 eV off, no better than no change), and oxynitrides, the interface's own dipole and the other properties are unchecked.", "properties": {"barrier for holes": {"bar": "missed, with an error in a change of 0.63 eV, where 0.5 was allowed and predicting no change gives 1.03", "least_change_taken_as_resolved": "0.65 eV"}}, "failed": {"barrier for electrons": "an error in a change of 1.63 eV, against a bar of 0.50 and 1.60 for predicting no change"}}, "known_limit": "Against 12 measured cases on GaN and SiC, ten of this method's conduction edges were within about 0.8 eV, as often high as low. MgO's was about 3 eV too low, and that of an oxide of Al and Ti 1.5 eV too high. So a change in the barrier for electrons between insulators was no better than predicting none.", "caveats": ["By our own rule, a cell is partly crystallised if its cations' strongest Bragg peak is over half a perfect crystal's. Glassy ones have 0.15 to 0.4 of it, and some lie between.", "The hybrid's gaps of these glasses can miss those of real films by about 2 eV either way. Silica's is 9.9 eV against a measured 8.9 (Afanas'ev and Stesmans, 2000), and MgO's barriers on GaN are 2.3 eV for holes and 0.1 for electrons, against a measured 1.2 and 2.8 (Supardan and colleagues, 2019)."], "quench_ps": 14.4, "partly_crystallised": false, "density_g_cm3": 2.818, "optical_permittivity_zz": 2.978, "gap_ev": {"r2scan": 3.413, "hse06": 4.343, "dielectric_dependent_pbe0": 5.813, "dielectric_dependent_pbe0_with_vibrations": 5.769}, "cations": {"Al": {"anions_around": 4.167, "median_bond_angstrom": 1.812}, "Mg": {"anions_around": 4.25, "median_bond_angstrom": 2.041}}, "largest_force_left_ev_angstrom": 0.034, "structure_from_learned_potential": {"lattice_angstrom": [[11.668, 0.0, 0.0], [0.0, 11.668, 0.0], [0.0, 0.0, 11.668]], "sites_fractional": [["Al", 0.2865, 0.654, 0.4686], ["Al", 0.8205, 0.703, 0.1191], ["Al", 0.5381, 0.0319, 0.3185], ["O", 0.4418, 0.7374, 0.0647], ["O", 0.9281, 0.2237, 0.3877], ["Al", 0.8997, 0.9742, 0.0971], ["Al", 0.748, 0.55, 0.9186], ["Al", 0.0802, 0.0796, 0.9568], ["Mg", 0.7372, 0.1896, 0.6971], ["O", 0.261, 0.8296, 0.7272], ["O", 0.8293, 0.6742, 0.9668], ["Al", 0.3352, 0.6883, 0.9705], ["O", 0.1488, 0.2283, 0.7427], ["N", 0.61, 0.0276, 0.1804], ["O", 0.9991, 0.4872, 0.6138], ["N", 0.6871, 0.8535, 0.5263], ["N", 0.1073, 0.2113, 0.0431], ["O", 0.978, 0.3713, 0.8265], ["Al", 0.5565, 0.6367, 0.0864], ["Mg", 0.56, 0.2467, 0.8931], ["Al", 0.283, 0.289, 0.7605], ["O", 0.4594, 0.3848, 0.9635], ["Mg", 0.0177, 0.3205, 0.6759], ["O", 0.7895, 0.9505, 0.9802], ["O", 0.3806, 0.9258, 0.9003], ["Al", 0.349, 0.4773, 0.9248], ["Mg", 0.7066, 0.1802, 0.1853], ["O", 0.0548, 0.1974, 0.5536], ["O", 0.0501, 0.8766, 0.3574], ["Mg", 0.0632, 0.8118, 0.0104], ["O", 0.0381, 0.9977, 0.6574], ["Mg", 0.8277, 0.4634, 0.5705], ["O", 0.4359, 0.1251, 0.2625], ["Al", 0.7211, 0.7208, 0.4488], ["Mg", 0.5333, 0.9197, 0.514], ["Mg", 0.9596, 0.529, 0.7789], ["Mg", 0.1415, 0.9921, 0.2602], ["Mg", 0.3479, 0.8933, 0.0755], ["O", 0.4723, 0.8991, 0.3607], ["O", 0.3332, 0.6852, 0.3163], ["Al", 0.719, 0.7753, 0.6613], ["Al", 0.5776, 0.5549, 0.5314], ["O", 0.8062, 0.0812, 0.588], ["O", 0.5955, 0.2809, 0.7264], ["Mg", 0.4633, 0.5825, 0.3189], ["Al", 0.2381, 0.2009, 0.1283], ["O", 0.8558, 0.4704, 0.4009], ["O", 0.4111, 0.2935, 0.4253], ["O", 0.6208, 0.618, 0.3889], ["Al", 0.7352, 0.0016, 0.4824], ["Al", 0.9808, 0.2203, 0.1335], ["Al", 0.8226, 0.0995, 0.9455], ["O", 0.2058, 0.0416, 0.8832], ["Al", 0.3424, 0.2284, 0.3078], ["Mg", 0.0995, 0.3397, 0.9265], ["Al", 0.2231, 0.8921, 0.8574], ["N", 0.265, 0.8199, 0.484], ["Al", 0.9062, 0.177, 0.5306], ["O", 0.344, 0.3122, 0.1726], ["O", 0.8295, 0.9872, 0.3691], ["Al", 0.1128, 0.5237, 0.5222], ["O", 0.4443, 0.9506, 0.6455], ["O", 0.2641, 0.0623, 0.5958], ["Al", 0.3369, 0.4009, 0.5013], ["N", 0.8686, 0.8434, 0.1704], ["O", 0.9549, 0.0939, 0.8804], ["Al", 0.1153, 0.5807, 0.0033], ["O", 0.0524, 0.9729, 0.0739], ["Al", 0.8517, 0.337, 0.3347], ["Al", 0.4987, 0.1165, 0.1075], ["O", 0.074, 0.6798, 0.1106], ["Al", 0.3643, 0.0786, 0.9111], ["Al", 0.1008, 0.7878, 0.474], ["O", 0.5413, 0.5418, 0.6914], ["O", 0.5717, 0.2537, 0.1082], ["O", 0.3794, 0.1768, 0.7912], ["Mg", 0.5937, 0.2686, 0.4374], ["O", 0.7193, 0.6372, 0.5795], ["N", 0.7658, 0.4842, 0.7749], ["O", 0.2599, 0.8787, 0.2228], ["O", 0.854, 0.7326, 0.3834], ["Al", 0.4813, 0.3746, 0.1144], ["O", 0.343, 0.3695, 0.6487], ["N", 0.1925, 0.1678, 0.2809], ["O", 0.0848, 0.6115, 0.8581], ["O", 0.2669, 0.5617, 0.0273], ["O", 0.6456, 0.4161, 0.541], ["O", 0.2475, 0.388, 0.8662], ["Mg", 0.7705, 0.8134, 0.8811], ["Al", 0.9887, 0.8726, 0.7136], ["O", 0.0453, 0.7698, 0.6134], ["N", 0.3861, 0.6129, 0.8425], ["Mg", 0.8256, 0.3427, 0.868], ["Mg", 0.6892, 0.4989, 0.2741], ["Mg", 0.1751, 0.7012, 0.2416], ["O", 0.0669, 0.8523, 0.8453], ["O", 0.1863, 0.3987, 0.4638], ["O", 0.5123, 0.0995, 0.9528], ["Mg", 0.4228, 0.1219, 0.6339], ["Mg", 0.6884, 0.8917, 0.1323], ["O", 0.6048, 0.5891, 0.947], ["O", 0.7978, 0.4358, 0.0073], ["O", 0.0423, 0.4574, 0.0394], ["O", 0.3342, 0.0924, 0.0676], ["O", 0.9287, 0.3459, 0.2007], ["Mg", 0.9443, 0.5996, 0.3415], ["N", 0.8594, 0.129, 0.1051], ["Mg", 0.1532, 0.6979, 0.7282], ["Mg", 0.4961, 0.8881, 0.7913], ["O", 0.7058, 0.3139, 0.3067], ["Al", 0.131, 0.1085, 0.6504], ["Al", 0.6393, 0.4209, 0.6995], ["O", 0.8533, 0.2933, 0.6174], ["N", 0.4131, 0.5448, 0.4891], ["Mg", 0.1027, 0.2534, 0.4043], ["O", 0.7407, 0.1978, 0.8708], ["N", 0.6199, 0.7723, 0.7857], ["Al", 0.542, 0.6388, 0.8154], ["O", 0.8458, 0.8235, 0.7326], ["Al", 0.909, 0.4612, 0.1027], ["Al", 0.3401, 0.8372, 0.3432], ["Al", 0.8995, 0.8658, 0.3241], ["N", 0.1117, 0.6368, 0.4062], ["N", 0.5951, 0.0858, 0.4589], ["Al", 0.2969, 0.913, 0.6085], ["N", 0.5348, 0.5093, 0.1797], ["O", 0.2224, 0.5953, 0.6069], ["O", 0.8532, 0.5718, 0.1921], ["O", 0.2324, 0.7982, 0.9818], ["O", 0.6697, 0.7245, 0.1351], ["Mg", 0.367, 0.5393, 0.6797]]}, "structure_after_r2scan": {"lattice_angstrom": [[11.533, -0.245, 0.007], [-0.245, 11.623, -0.246], [0.007, -0.246, 11.715]], "sites_fractional": [["Al", 0.286, 0.6564, 0.4719], ["Al", 0.8199, 0.7155, 0.1299], ["Al", 0.5409, 0.038, 0.3226], ["O", 0.4414, 0.7423, 0.0693], ["O", 0.9339, 0.2266, 0.3696], ["Al", 0.8977, 0.9796, 0.0965], ["Al", 0.7508, 0.5561, 0.9233], ["Al", 0.0781, 0.0713, 0.9517], ["Mg", 0.7436, 0.1913, 0.6924], ["O", 0.2759, 0.8253, 0.7298], ["O", 0.8333, 0.687, 0.9747], ["Al", 0.3341, 0.6899, 0.9735], ["O", 0.1471, 0.2248, 0.7284], ["N", 0.6127, 0.0373, 0.1843], ["O", 0.0001, 0.476, 0.6154], ["N", 0.6744, 0.8536, 0.5269], ["N", 0.1085, 0.2089, 0.0391], ["O", 0.9682, 0.3507, 0.816], ["Al", 0.5533, 0.6418, 0.0898], ["Mg", 0.5472, 0.2455, 0.8816], ["Al", 0.2846, 0.2858, 0.7564], ["O", 0.4588, 0.3846, 0.9619], ["Mg", 0.0073, 0.3033, 0.6616], ["O", 0.7839, 0.9488, 0.9842], ["O", 0.3821, 0.9244, 0.9074], ["Al", 0.3493, 0.476, 0.9255], ["Mg", 0.7112, 0.1903, 0.1802], ["O", 0.046, 0.1694, 0.5388], ["O", 0.0516, 0.8859, 0.3731], ["Mg", 0.0536, 0.7978, 0.9986], ["O", 0.1034, 0.9653, 0.6486], ["Mg", 0.8294, 0.4541, 0.5663], ["O", 0.4367, 0.1259, 0.2693], ["Al", 0.7187, 0.7214, 0.4515], ["Mg", 0.5184, 0.9185, 0.514], ["Mg", 0.9601, 0.5116, 0.7777], ["Mg", 0.1513, 0.9917, 0.2771], ["Mg", 0.3457, 0.8981, 0.0809], ["O", 0.4745, 0.9013, 0.3552], ["O", 0.3345, 0.6816, 0.3194], ["Al", 0.7122, 0.7844, 0.6623], ["Al", 0.579, 0.5553, 0.5363], ["O", 0.8135, 0.0688, 0.6071], ["O", 0.5928, 0.2727, 0.7162], ["Mg", 0.4639, 0.5811, 0.3232], ["Al", 0.2359, 0.1962, 0.1281], ["O", 0.8719, 0.4769, 0.4072], ["O", 0.4178, 0.3069, 0.4196], ["O", 0.6251, 0.6091, 0.39], ["Al", 0.7269, 0.0012, 0.5006], ["Al", 0.9842, 0.2308, 0.132], ["Al", 0.8229, 0.0948, 0.9379], ["O", 0.2086, 0.0385, 0.8824], ["Al", 0.3448, 0.2319, 0.3065], ["Mg", 0.094, 0.3265, 0.9147], ["Al", 0.2265, 0.8877, 0.8603], ["N", 0.2676, 0.8228, 0.4872], ["Al", 0.8966, 0.1503, 0.4994], ["O", 0.3446, 0.3101, 0.1721], ["O", 0.8473, 0.0114, 0.4036], ["Al", 0.1075, 0.5215, 0.5192], ["O", 0.44, 0.9586, 0.6503], ["O", 0.2831, 0.0809, 0.5807], ["Al", 0.3375, 0.4035, 0.5027], ["N", 0.8618, 0.8625, 0.1872], ["O", 0.9548, 0.0768, 0.8684], ["Al", 0.1146, 0.5736, 0.9995], ["O", 0.0453, 0.9638, 0.0579], ["Al", 0.8597, 0.3449, 0.3351], ["Al", 0.4994, 0.1222, 0.1144], ["O", 0.0681, 0.6727, 0.1084], ["Al", 0.3662, 0.0775, 0.9152], ["Al", 0.1017, 0.7881, 0.4775], ["O", 0.5415, 0.5358, 0.6966], ["O", 0.5723, 0.263, 0.1197], ["O", 0.3825, 0.1814, 0.7988], ["Mg", 0.5991, 0.2739, 0.4397], ["O", 0.7147, 0.6446, 0.5825], ["N", 0.7662, 0.4798, 0.7807], ["O", 0.2559, 0.8708, 0.2272], ["O", 0.8536, 0.7465, 0.3906], ["Al", 0.4795, 0.3769, 0.1127], ["O", 0.3443, 0.3693, 0.6477], ["N", 0.1937, 0.167, 0.2797], ["O", 0.0821, 0.6063, 0.8581], ["O", 0.2657, 0.561, 0.0292], ["O", 0.647, 0.4181, 0.5432], ["O", 0.2443, 0.3853, 0.863], ["Mg", 0.7664, 0.8155, 0.8797], ["Al", 0.9952, 0.8699, 0.7092], ["O", 0.0374, 0.7569, 0.6107], ["N", 0.3868, 0.6123, 0.8465], ["Mg", 0.8184, 0.3425, 0.8795], ["Mg", 0.6853, 0.4969, 0.2647], ["Mg", 0.1789, 0.692, 0.2366], ["O", 0.0714, 0.8411, 0.8363], ["O", 0.1851, 0.397, 0.464], ["O", 0.5118, 0.1088, 0.9608], ["Mg", 0.446, 0.1308, 0.6383], ["Mg", 0.6817, 0.8983, 0.1312], ["O", 0.6076, 0.5963, 0.9493], ["O", 0.7937, 0.4458, 0.0131], ["O", 0.0357, 0.4491, 0.0277], ["O", 0.332, 0.0864, 0.073], ["O", 0.9309, 0.3586, 0.1986], ["Mg", 0.9428, 0.6125, 0.3468], ["N", 0.8621, 0.1359, 0.0961], ["Mg", 0.1472, 0.6975, 0.729], ["Mg", 0.4646, 0.8632, 0.7781], ["O", 0.7106, 0.322, 0.3084], ["Al", 0.1429, 0.1076, 0.6299], ["Al", 0.6369, 0.4181, 0.6993], ["O", 0.8468, 0.282, 0.5834], ["N", 0.4139, 0.5521, 0.4958], ["Mg", 0.103, 0.2499, 0.4019], ["O", 0.7407, 0.192, 0.8661], ["N", 0.6127, 0.7754, 0.7846], ["Al", 0.5442, 0.6374, 0.8192], ["O", 0.8448, 0.8359, 0.7307], ["Al", 0.9104, 0.4725, 0.1058], ["Al", 0.34, 0.8347, 0.3444], ["Al", 0.9005, 0.8831, 0.3388], ["N", 0.1131, 0.6358, 0.4058], ["N", 0.5969, 0.0905, 0.4686], ["Al", 0.2819, 0.9262, 0.6145], ["N", 0.5308, 0.5154, 0.1774], ["O", 0.2193, 0.5967, 0.6064], ["O", 0.8508, 0.5826, 0.1972], ["O", 0.2283, 0.7942, 0.9819], ["O", 0.6686, 0.7309, 0.1423], ["Mg", 0.3631, 0.5425, 0.6824]]}, "run_times": ["r²SCAN and HSE06 on the channel's crystal in our DFT code (4 atoms): 11 s on 16 vCPUs (Intel Xeon).", "melt, quench and vibrations of the glass with PET-MAD, 6 runs (131 atoms): 2,327 to 3,266 s each on 4 vCPUs (AMD EPYC).", "r²SCAN relaxation of the glass in our DFT code, 6 runs (131 atoms): 96 to 586 s each on 16 vCPUs (AMD EPYC, Intel Xeon).", "levels of the glass in our DFT code, once with HSE06 and twice with dielectric-dependent PBE0, 6 runs (131 atoms): 287 to 531 s each on 16 vCPUs (AMD EPYC, Intel Xeon).", "melt and quench of the insulator on the channel with PET-MAD, 10 runs (318 atoms): 1,454 to 3,241 s each on 16 vCPUs (AMD EPYC, Intel Xeon).", "r²SCAN relaxation of the stack in our DFT code, 10 runs (408 atoms): 329 to 1,126 s each on 16 vCPUs (AMD EPYC, Intel Xeon)."]}